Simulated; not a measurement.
{"material": "amorphous SiO₂/largely crystalline HfO₂ with an oxide layer of 75% V and 25% Tc", "family": "dipole layers between amorphous silica and largely crystalline hafnia", "design": {"dopant": "Tc", "codopant": "V", "share": 75}, "added_cations_1e14_per_cm2": {"Tc": 1.81, "V": 5.44}, "method": "Learned potentials made this structure. NEP89 quenched the two films, and PET-MAD relaxed them, and then, with every mass set to 25 u, melted the middle of the stack at 5000 K, held it at 3200 K for 4.5 ps, cooled it to 1400 K in 9 ps and then to 100 K, and relaxed it. r²SCAN at 500 eV (PAW, Γ point, dipole correction) then relaxed it for up to 12 steps, towards 0.12 eV/Å. Atoms tagged 0 stayed where the potentials put them, and those tagged 2 moved as one body. The undoped stacks' and crystalline oxides' values were calculated beforehand in the DFT code, with the same PAW files. A threshold shift is the vacuum step of a blank, which is the same stack with a layer of HfO₂, less this stack's. In trials with Tc alone, no chain of bonds joined the silica to the hafnia in 8 of 11 cells. The shift of such a cell is that of two separate faces with the oxide between them, and not of a bonded gate stack.", "check_against_measurements": "This method missed its check: for six elements, differences between mean shifts were 0.32 V off, where 0.25 was allowed and predicting no change gives 0.44. That supports a large change's direction, and not its size. The other quantities are unchecked. No measured shift was compared for Tc. No measured shift was compared for V.", "limits": "There is no silicon channel, gate metal or fixed charge, and the layer was put at the interface by hand. The potentials have no explicit long-range electrostatics. PET-MAD's energies favour large dipoles more than r²SCAN's do, so it probably exaggerates differences between layers. The slab's free faces can set its gap. The melt's height is fixed by an assumed volume for each oxide, which the added thickness mostly repeats.", "note": "This is one small glass. Its step scatters from glass to glass by 0.6 to 1.2 V, depending on the layer, so only the mean of many is a prediction. A state's shares are as the DFT code divides it among the atoms, and another division would give other shares.", "zero_of_the_shifts": "The blank only adds HfO₂ to HfO₂, which should shift nothing, yet its vacuum step lies 0.26 ± 0.05 V from that of the stack with no layer, for an unknown cause. So the zero of these shifts is unsure by about that much, and those from the blank were mostly more negative than the measured ones. This layer's mean shift is negative from the blank and positive from the stack with no layer, so the calculation doesn't show which way it moves a threshold.", "r2SCAN": {"vacuum_step_hafnia_less_silica_eV": -1.364, "slab_gap_eV": 0.685, "highest_filled_state_shares": {"O": 0.95, "Si": 0.0, "Hf": 0.05, "V": 0.0, "Tc": 0.0}, "lowest_empty_state_shares": {"O": 0.51, "Si": 0.01, "Hf": 0.0, "V": 0.01, "Tc": 0.47}, "threshold_shift_V": -0.531, "largest_force_left_eV_per_angstrom": 0.098, "dopants": {"Tc": {"effective_coordination_number": 4.14, "oxygen_bond_angstrom": 1.75, "share_of_its_oxygens_on_Si": 0.5, "share_of_its_oxygens_on_Hf": 0.1}, "V": {"effective_coordination_number": 3.99, "oxygen_bond_angstrom": 1.728, "share_of_its_oxygens_on_Si": 0.26, "share_of_its_oxygens_on_Hf": 0.43}}, "Si_O_Si_bridges": 42, "oxygens_on_one_Si": 12, "O_O_bonds": 0}, "structure_from_the_learned_potentials": {"cell_angstrom": [10.5, 10.5, 31.0], "elements": "O O O O Si Si O Si Si Si Si O O Si O O O O Si O O O Si O O O Si Si O Si Si Si Si O O O O Si O O O Si O Si O O O O Si O O O O O O Si Si O Si O O O O O Si O O O O Si O O Hf O O O O O O O O O O O O O O Hf O Hf O Hf O O Hf O O O O O Hf Hf O Hf O O O O O Hf O Hf Hf Hf O Hf O Hf O Hf O O O O O O Hf Hf Hf O Hf O O O Hf Hf Hf O O O O Hf Hf O V O O O O O V O O O O O O O V O O O V Tc O V O O O O O O V Tc", "tags": "111001101011111101001001001001000101011101111011100000110100111010100101112111121122211222112212121121212222222112221212121211122212112121121112111111111111111111111111111111", "positions_angstrom": [[1.511, 3.136, 10.6], [1.339, 5.736, 11.27], [5.406, 5.887, 16.808], [1.158, 9.436, 7.492], [10.282, 9.322, 8.298], [1.048, 4.52, 16.071], [3.313, 10.198, 12.798], [3.871, 9.848, 6.806], [1.851, 2.709, 12.139], [7.702, 5.45, 6.758], [3.748, 0.218, 9.677], [4.983, 6.791, 11.461], [7.205, 6.997, 12.998], [8.177, 6.411, 11.852], [5.464, 8.841, 13.035], [1.207, 3.848, 13.06], [6.388, 6.367, 6.559], [0.748, 9.314, 12.193], [8.786, 3.986, 9.151], [4.925, 8.612, 6.636], [10.203, 4.658, 9.486], [4.45, 1.598, 9.128], [5.206, 7.167, 7.32], [8.624, 10.123, 12.011], [5.641, 7.363, 8.884], [8.546, 9.056, 5.718], [5.601, 7.241, 12.891], [4.771, 2.083, 7.615], [7.656, 3.997, 6.024], [1.204, 4.635, 10.085], [1.164, 9.407, 5.88], [3.706, 4.853, 8.215], [9.131, 0.048, 6.122], [4.865, 4.99, 9.422], [3.899, 6.18, 7.279], [8.04, 3.309, 10.394], [9.299, 10.493, 7.751], [7.755, 3.592, 11.963], [6.027, 0.736, 12.391], [0.102, 6.334, 13.636], [9.624, 7.906, 7.838], [9.813, 9.098, 11.44], [5.009, 6.552, 14.226], [7.614, 0.679, 12.747], [4.779, 9.93, 10.641], [0.422, 7.996, 5.472], [2.331, 0.271, 10.47], [7.244, 6.152, 10.543], [5.682, 6.262, 10.08], [3.931, 3.467, 7.383], [6.352, 2.299, 7.482], [4.395, 0.877, 6.572], [0.125, 0.099, 5.415], [2.744, 9.601, 5.622], [6.524, 8.063, 15.664], [1.897, 10.467, 12.025], [9.46, 7.758, 6.202], [9.293, 7.56, 11.559], [7.792, 2.586, 6.829], [8.871, 6.288, 5.982], [10.23, 5.424, 16.464], [8.174, 2.192, 12.73], [8.674, 4.917, 12.308], [8.246, 1.367, 5.839], [4.845, 10.091, 12.246], [8.867, 2.793, 8.04], [1.149, 1.301, 12.538], [2.251, 5.004, 8.914], [7.91, 5.144, 8.364], [5.115, 7.037, 15.751], [3.472, 9.816, 8.394], [10.203, 9.413, 9.898], [4.576, 0.735, 21.422], [8.123, 0.885, 19.559], [1.466, 9.507, 25.582], [3.221, 0.921, 19.808], [1.714, 4.215, 20.322], [0.552, 2.962, 15.948], [2.067, 10.061, 16.076], [6.709, 6.008, 25.585], [8.564, 9.448, 22.045], [3.032, 5.883, 21.948], [1.781, 7.756, 23.766], [9.524, 9.511, 25.533], [9.52, 6.016, 25.54], [5.685, 2.963, 21.479], [3.164, 2.417, 21.993], [5.561, 0.759, 25.154], [4.311, 4.266, 23.572], [8.153, 6.012, 24.063], [9.112, 8.069, 17.338], [9.649, 7.663, 21.47], [4.311, 0.759, 23.567], [7.037, 4.261, 23.769], [6.996, 2.29, 18.494], [7.036, 0.76, 23.769], [0.232, 6.625, 18.995], [4.267, 6.019, 25.53], [10.165, 0.384, 17.39], [10.213, 10.072, 20.065], [5.565, 4.26, 25.157], [9.164, 0.823, 21.417], [7.035, 7.76, 23.772], [7.212, 4.306, 21.125], [1.784, 0.759, 23.765], [9.563, 0.76, 23.579], [9.523, 2.51, 25.534], [6.71, 9.51, 25.585], [1.782, 4.262, 23.76], [2.899, 9.508, 24.049], [4.268, 9.511, 25.522], [1.725, 10.172, 20.392], [6.472, 7.783, 20.979], [0.318, 0.758, 25.16], [9.562, 4.262, 23.58], [5.561, 7.76, 25.158], [1.08, 8.235, 21.075], [0.319, 4.259, 25.161], [5.577, 1.148, 19.521], [0.316, 7.757, 25.164], [1.998, 5.218, 15.014], [1.465, 6.005, 25.583], [5.902, 7.521, 19.163], [1.466, 2.512, 25.576], [8.296, 8.148, 19.963], [8.325, 2.597, 21.982], [10.447, 3.836, 21.45], [2.902, 6.01, 24.052], [8.151, 9.51, 24.061], [4.268, 2.511, 25.521], [3.987, 4.111, 21.436], [6.71, 2.51, 25.581], [4.755, 3.232, 14.503], [3.314, 6.46, 19.129], [8.153, 2.51, 24.06], [1.85, 6.457, 20.437], [2.9, 2.512, 24.047], [4.26, 10.115, 17.565], [0.395, 1.768, 21.31], [9.564, 7.757, 23.579], [0.178, 5.89, 21.631], [5.119, 5.772, 18.78], [8.88, 9.659, 18.668], [4.31, 7.758, 23.569], [10.248, 2.068, 17.281], [3.023, 9.894, 21.871], [7.627, 10.242, 17.017], [3.897, 7.978, 16.171], [5.514, 1.99, 17.221], [0.557, 2.627, 18.668], [4.341, 1.116, 18.2], [2.521, 7.189, 13.181], [5.722, 9.552, 21.366], [9.222, 8.812, 14.889], [6.2, 3.919, 12.19], [8.629, 2.574, 17.31], [3.947, 3.863, 19.301], [3.546, 4.918, 12.821], [4.569, 3.607, 12.969], [1.978, 4.596, 17.474], [9.034, 4.178, 20.229], [5.591, 5.662, 20.966], [2.343, 3.435, 18.648], [7.772, 9.322, 15.518], [7.428, 0.125, 14.342], [10.433, 6.937, 17.374], [7.968, 6.263, 21.869], [2.109, 9.212, 18.704], [6.646, 4.136, 19.121], [2.878, 2.133, 17.665], [3.458, 2.406, 12.202], [1.297, 7.645, 16.743], [2.663, 8.973, 17.033], [1.616, 5.771, 13.168]]}, "structure_after_r2SCAN": {"cell_angstrom": [10.5, 10.5, 31.0], "elements": "O O O O Si Si O Si Si Si Si O O Si O O O O Si O O O Si O O O Si Si O Si Si Si Si O O O O Si O O O Si O Si O O O O Si O O O O O O Si Si O Si O O O O O Si O O O O Si O O Hf O O O O O O O O O O O O O O Hf O Hf O Hf O O Hf O O O O O Hf Hf O Hf O O O O O Hf O Hf Hf Hf O Hf O Hf O Hf O O O O O O Hf Hf Hf O Hf O O O Hf Hf Hf O O O O Hf Hf O V O O O O O V O O O O O O O V O O O V Tc O V O O O O O O V Tc", "tags": "111001101011111101001001001001000101011101111011100000110100111010100101112111121122211222112212121121212222222112221212121211122212112121121112111111111111111111111111111111", "positions_angstrom": [[1.583, 3.182, 10.701], [1.392, 5.75, 11.308], [5.982, 6.161, 16.952], [1.158, 9.436, 7.492], [10.282, 9.322, 8.298], [1.706, 4.812, 16.284], [3.378, 10.244, 12.815], [3.871, 9.848, 6.806], [1.957, 2.767, 12.233], [7.702, 5.45, 6.758], [3.772, 0.217, 9.676], [5.062, 6.803, 11.504], [7.301, 7.046, 12.969], [8.243, 6.43, 11.817], [5.519, 8.866, 13.054], [1.389, 3.925, 13.189], [6.388, 6.367, 6.559], [0.797, 9.367, 12.208], [8.786, 3.986, 9.151], [4.925, 8.612, 6.636], [10.214, 4.617, 9.546], [4.45, 1.598, 9.128], [5.206, 7.167, 7.32], [8.679, 10.105, 12.016], [5.641, 7.363, 8.884], [8.546, 9.056, 5.718], [5.692, 7.269, 12.926], [4.771, 2.083, 7.615], [7.656, 3.997, 6.024], [1.231, 4.646, 10.119], [1.164, 9.407, 5.88], [3.706, 4.853, 8.215], [9.131, 0.048, 6.122], [4.865, 5.006, 9.438], [3.899, 6.18, 7.279], [8.005, 3.344, 10.394], [9.299, 10.493, 7.751], [7.826, 3.623, 11.974], [6.126, 0.725, 12.446], [0.276, 6.36, 13.741], [9.624, 7.906, 7.838], [9.888, 9.101, 11.431], [5.242, 6.659, 14.374], [7.72, 0.711, 12.714], [4.828, 9.967, 10.655], [0.422, 7.996, 5.472], [2.376, 0.307, 10.497], [7.278, 6.158, 10.535], [5.703, 6.275, 10.087], [3.931, 3.467, 7.383], [6.352, 2.299, 7.482], [4.395, 0.877, 6.572], [0.125, 0.099, 5.415], [2.744, 9.601, 5.622], [7.002, 8.199, 15.623], [1.954, 10.515, 12.052], [9.46, 7.758, 6.202], [9.384, 7.56, 11.545], [7.792, 2.586, 6.829], [8.871, 6.288, 5.982], [10.967, 5.695, 16.908], [8.297, 2.208, 12.689], [8.751, 4.945, 12.291], [8.246, 1.367, 5.839], [4.904, 10.113, 12.26], [8.867, 2.793, 8.04], [1.239, 1.356, 12.603], [2.251, 5.004, 8.914], [7.91, 5.144, 8.364], [5.531, 7.211, 15.853], [3.472, 9.816, 8.394], [10.246, 9.431, 9.897], [5.481, 1.034, 21.619], [8.986, 1.216, 19.777], [2.472, 9.856, 25.787], [4.102, 1.23, 20.008], [2.509, 4.563, 20.417], [1.243, 3.245, 16.159], [2.752, 10.474, 16.328], [7.715, 6.357, 25.79], [9.514, 9.788, 22.249], [3.977, 6.176, 22.134], [2.787, 8.105, 23.971], [10.53, 9.86, 25.738], [10.527, 6.364, 25.745], [6.748, 3.335, 21.638], [4.158, 2.784, 22.174], [6.568, 1.108, 25.359], [5.317, 4.615, 23.777], [9.159, 6.361, 24.268], [9.92, 8.34, 17.607], [10.577, 8.041, 21.603], [5.317, 1.108, 23.772], [8.043, 4.61, 23.974], [7.79, 2.688, 18.808], [8.042, 1.109, 23.974], [1.006, 7.096, 19.409], [5.273, 6.368, 25.736], [10.825, 0.677, 17.548], [11.03, 10.218, 20.238], [6.571, 4.609, 25.362], [10.076, 1.127, 21.595], [8.041, 8.109, 23.977], [8.206, 4.736, 21.314], [2.79, 1.108, 23.97], [10.569, 1.109, 23.784], [10.529, 2.859, 25.739], [7.716, 9.859, 25.79], [2.788, 4.611, 23.965], [3.905, 9.857, 24.254], [5.274, 9.86, 25.727], [2.551, 10.61, 20.691], [7.339, 8.104, 21.192], [1.325, 1.107, 25.365], [10.568, 4.611, 23.785], [6.567, 8.108, 25.363], [2.045, 8.606, 21.359], [1.325, 4.608, 25.366], [6.427, 1.452, 19.74], [1.322, 8.106, 25.369], [2.371, 5.501, 15.031], [2.471, 6.354, 25.788], [6.717, 7.89, 19.362], [2.472, 2.861, 25.782], [9.089, 8.485, 20.187], [9.409, 2.98, 22.16], [11.369, 4.201, 21.652], [3.908, 6.359, 24.257], [9.157, 9.859, 24.266], [5.274, 2.86, 25.726], [5.04, 4.459, 21.665], [7.716, 2.859, 25.786], [4.757, 3.334, 14.646], [4.148, 6.819, 19.323], [9.159, 2.859, 24.265], [2.76, 6.82, 20.704], [3.906, 2.86, 24.252], [5.057, 10.452, 17.719], [1.39, 1.883, 21.394], [10.57, 8.106, 23.784], [1.108, 6.208, 21.882], [5.957, 6.15, 18.96], [9.671, 9.976, 18.862], [5.317, 8.107, 23.774], [10.999, 2.368, 17.514], [3.945, 10.256, 22.078], [8.205, 10.311, 17.1], [4.515, 8.323, 16.321], [6.406, 2.317, 17.473], [1.455, 2.895, 18.815], [5.164, 1.436, 18.404], [2.658, 7.278, 13.055], [6.639, 9.883, 21.605], [9.596, 8.979, 15.077], [6.299, 3.921, 12.345], [9.416, 2.956, 17.627], [4.811, 4.239, 19.506], [3.701, 5.0, 12.856], [4.656, 3.655, 13.092], [2.824, 4.899, 17.556], [9.991, 4.587, 20.402], [6.519, 6.036, 21.187], [3.204, 3.824, 18.825], [8.124, 9.537, 15.57], [7.68, 0.266, 14.383], [11.217, 7.245, 17.739], [8.921, 6.623, 22.072], [2.88, 9.686, 18.91], [7.532, 4.585, 19.32], [3.762, 2.48, 17.882], [3.561, 2.459, 12.305], [2.053, 7.97, 17.071], [3.363, 9.38, 17.272], [1.775, 5.855, 13.185]]}, "run_times": ["melt and quench of 2 cells with the learned potential PET-MAD, 64 runs (174 atoms): 2,580 to 5,944 s each on 4 vCPUs (AMD EPYC, Intel Xeon).", "r²SCAN relaxation, 127 runs (174 atoms): 127 to 1,290 s each on 16 vCPUs (AMD EPYC, Intel Xeon).", "HSE06 single point, 4 runs (174 atoms): 1,443 to 2,003 s each on 16 vCPUs (Intel Xeon)."]}